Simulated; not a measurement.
{"formula": "AgZn2AlSe4", "space_group": "I-42m", "property": "large polarons", "method": {"name": "r²SCAN, by Fröhlich's model and Feynman's solution of it, from the band masses, the Born charges and the vibrations at Γ", "program": "dft", "known_error": "In our tests on six simple semiconductors and halides, the electrons' coupling lay within 20% of the value that follows from measurements in five (listed by Devreese, arXiv:cond-mat/0004497) and was half of it in CuCl (whose measured phonon we took from memory), and holes, edges of d or f bands and compounds of Pb, Bi or Po weren't tested."}, "notes": ["Spin–orbit coupling is left out. Where an edge is made of the levels of Se, other than s levels, it can change that carrier's mass severalfold, and the other values change with the mass.", "Masses are in electron masses, at the polar phonons' energy from each band edge, and α is the Fröhlich coupling. The model leaves out short-range forces, which can trap a carrier whatever its α.", "The remaining notes are on the crystal's structure and ground state.", "r²SCAN puts Cu's and Ag's filled d levels too high, so such a compound's gap is typically 0.6 to 1.1 eV too narrow, and can close."], "values": {"electron_frohlich_coupling": 0.394, "electron_polaron_binding_meV": 12, "electron_polaron_mass_m_e": 0.16, "hole_frohlich_coupling": 0.848, "hole_polaron_binding_meV": 26, "hole_polaron_mass_m_e": 0.82, "mean_longitudinal_polar_phonon_meV": 31}, "structure": {"cell": {"a": 5.814, "c": 11.204}, "sites": [["Ag", "2a", 0, 0, 0], ["Zn", "4d", 0, 0.5, 0.25], ["Al", "2b", 0, 0, 0.5], ["Se", "8i", 0.2328, 0.2328, 0.3714]], "relaxed_in": "r²SCAN", "starting_structure": "a calculated one, made by putting other elements into a structure from the Materials Project or the Crystallography Open Database and relaxing it with the learned potential PET-OMat"}, "ground_state": {"method": "r²SCAN", "program": "dft", "energy_above_hull_meV_per_atom": 10, "magnetic_order": "none"}, "notes_on_the_results": {"notes": ["ε∞ is 6.35 and ε₀ is 9.21, and 1/ε∞ − 1/ε₀, as a mean over directions, is 0.0488. The longitudinal polar modes that screen most lie between 19 and 47 meV.", "Electrons, at Γ: the conductivity mass is 0.15, and α uses ⟨√m⟩² = 0.14. Summed over the polar modes, α is 0.39, and with a mean phonon of 31 meV the length √(ħ/2mω) is 29.3 Å. The polaron is bound by 12.2 meV, and its mass is 0.16.", "Holes, at Γ: the conductivity mass is 0.69, and α uses ⟨√m⟩² = 0.66. Summed over the polar modes, α is 0.85, and with a mean phonon of 31 meV the length √(ħ/2mω) is 13.8 Å. The polaron is bound by 26.3 meV, and its mass is 0.82. With the band's anisotropy, the coupling adds to the polaron's mass, to first order, as α = 1.00 would in a round band. By direction and band, the masses run from about 0.17 to 1.1 or more, so one mass stands for them only roughly.", "Each band within 0.12 eV of an edge is calculated out to 0.4 Å⁻¹ from it, and interpolated smoothly between the calculated directions. The conductivity mass is from the carriers' mean squared speed in those bands, by Boltzmann's weights. Their kT is set to two fifths of the phonons' energy, so that a parabolic band's current would be carried at that energy.", "For the coupling and the range of masses, a band is taken as a parabola in each direction, which understates α and the polaron's mass where it flattens further out. Where it doesn't reach the phonons' energy, the parabola is fitted where it comes nearest to that, and is rough. In the coupling, a split-off band counts by its Boltzmann factor at 300 K, or is left out if it's over 0.04 eV away and flat in some direction. A polaron's mass is the conductivity mass times the factor that Feynman's whole solution gives for the ellipsoid that best fits its band."]}, "run_times": {"this_property": ["r²SCAN DFPT Γ-point phonons, permittivity and Born charges with their ground state (8 atoms, 75 k-points, 672-point k-mesh for the field's response in a reduced basis): 12 min on 16 vCPUs (AMD EPYC).", "r²SCAN single point with band energies, 3 runs (8 atoms, 75 k-points): from 14 s (bands at 7 k-points) to 97 s (bands at 169 k-points) on 4 vCPUs (Intel Xeon), summing to 2.4 min.", "Together these used 3.5 vCPU-hours."]}}